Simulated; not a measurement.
{"material": "β-In₀.₂₅Ga₁.₇₅O₃/β-Al₀.₂₅In₀.₅Ga₁.₂₅O₃ on β-Ga₂O₃(010)", "family": "junctions of β-Ga₂O₃'s alloys", "design": {"substrate": "beta-Ga2O3", "face": "010", "first": "beta-In0.25Ga1.75O3", "second": "beta-Al0.25In0.5Ga1.25O3"}, "junction": "β-In₀.₂₅Ga₁.₇₅O₃/β-Al₀.₂₅In₀.₅Ga₁.₂₅O₃ on β-Ga₂O₃(010)", "structure": "β-gallia", "substrate": "β-Ga₂O₃", "face": "(010)", "method": {"program": "dft", "version": "0.2.0 for most permittivities and relaxations of superlattices", "settings": "PAW at 520 eV. Each layer is relaxed in r²SCAN as a strained bulk crystal. Its band edges are those of a dielectric-dependent hybrid, which is PBE0 with its share of exact exchange set once to the inverse of the layer's electronic permittivity in r²SCAN. r²SCAN adds the shifts from a finer k-mesh and from spin–orbit coupling. The potentials at the atoms of an r²SCAN superlattice line up the two layers, whose middles are held while the interfaces relax, and the barriers are the mean of its two interfaces'."}, "check_against_measurements": {"summary": "The barrier for electrons was compared with 10 measured junctions of β-(Al,Ga)₂O₃ on β-Ga₂O₃ (Bhuiyan et al., 2020, 2021 and 2023; Wakabayashi et al., 2018), each a valence offset from photoemission plus measured gaps, with up to 52% Al, which was rounded to eighths. Its mean error was 0.07 eV in a value and 0.12 eV in a change between two junctions, but nine of the ten come from one laboratory and are uncertain by 0.15 to 0.2 eV, and four are on (100), which isn't offered here since its calculated value depends by up to 0.2 eV on where the alloy's cell is cut. The barrier for holes, on which the type of alignment rests, failed its check, and the face's effect, alloys with In or more Al, other substrates and the gaps are unchecked.", "properties": {"barrier for electrons": {"bar": "met", "least_change_taken_as_resolved": "0.2 eV"}}, "failed": {"barrier for holes": "an error in a change of 0.133 eV, against a bar of 0.06 and 0.125 for predicting no change"}}, "warnings": "An alloy is one small ordered cell, the interfaces are undoped, and the atoms don't vibrate. Whether a layer could be grown, or would relax its strain, separate or take another structure, is untested.", "definitions": "The barrier for electrons is the second layer's conduction edge less the first's, and that for holes is the first's valence edge less the second's. Of the four methods, the last is the result, and the only one that the check against measurements speaks of. The substrate only sets the lattice in the plane. Strain is positive under tension, against a lattice that in an alloy is interpolated linearly between calculated ones.", "barriers_from_the_first_layer_into_the_second_eV": {"r²SCAN": {"electrons": -0.083, "holes": -0.196}, "HSE06": {"electrons": -0.114, "holes": -0.209}, "dielectric-dependent hybrid": {"electrons": -0.094, "holes": -0.171}, "that hybrid with spin–orbit coupling": {"electrons": -0.094, "holes": -0.17}}, "calculated_alignment": "between straddling and staggered, as one barrier is under 0.1 eV", "layers": [{"material": "β-In₀.₂₅Ga₁.₇₅O₃", "is_an_ordered_model_of_an_alloy": true, "strains_along_the_cell_vectors_in_the_plane_percent": [-0.89, -1.46], "principal_strains_in_the_plane_percent": [-1.8, -0.75], "strain_along_the_growth_percent": 0.91, "mean_bonds_A": {"In–O": 2.131, "Ga–O": 2.003, "Ga–O in tetrahedra": 1.841}, "electronic_permittivity_r2scan": 3.8, "share_of_exact_exchange": 0.263, "orbitals_of_the_edges_r2scan": {"valence": {"O 2p": 0.984, "Ga 3d": 0.012}, "conduction": {"O 2s": 0.313, "O 2p": 0.016, "In 5s": 0.104, "Ga 4s": 0.558, "Ga 4p": 0.008}}, "gap_eV": {"r²SCAN": 2.866, "HSE06": 3.999, "dielectric-dependent hybrid": 4.845, "that hybrid with spin–orbit coupling": 4.846}, "structure_before_relaxing_A": {"symbols": ["O", "O", "O", "O", "O", "O", "O", "O", "O", "O", "O", "O", "In", "Ga", "Ga", "Ga", "Ga", "Ga", "Ga", "Ga"], "cell": [[5.809, 0.0, 0.0], [-2.925066, 11.899769, 0.0], [0.0, 0.0, 3.109887]], "positions": [[0.156354, 1.963462, 0.0], [2.764431, 2.05866, 0.0], [0.04208, 5.902285, 0.0], [2.841854, 5.997484, 0.0], [0.119503, 9.841109, 0.0], [2.72758, 9.936307, 0.0], [4.304387, 0.047599, 1.554943], [1.582036, 3.891225, 1.554943], [4.190113, 3.986423, 1.554943], [-1.306179, 7.913346, 1.554943], [1.301898, 8.008545, 1.554943], [-1.420453, 11.85217, 1.554943], [2.990452, 4.045922, 0.0], [-0.106518, 7.853848, 0.0], [1.356015, 1.903963, 1.554943], [1.527919, 9.995806, 1.554943], [4.354899, 1.070979, 0.0], [-1.470965, 10.82879, 0.0], [-0.008432, 4.878905, 1.554943], [2.892366, 7.020864, 1.554943]]}, "structure_after_relaxing_A": {"symbols": ["O", "O", "O", "O", "O", "O", "O", "O", "O", "O", "O", "O", "In", "Ga", "Ga", "Ga", "Ga", "Ga", "Ga", "Ga"], "cell": [[5.809, 0.0, 0.0], [-2.925066, 11.899769, 0.0], [0.0, 0.0, 3.114015]], "positions": [[0.124388, 1.845906, 0.0], [2.699925, 1.914198, 0.0], [0.081473, 5.960516, -0.0], [2.884806, 6.1848, -0.0], [0.124481, 9.860143, -0.0], [2.716073, 9.915965, 0.0], [4.298058, 0.012219, 1.557008], [1.491757, 3.828511, 1.557008], [4.354042, 3.953221, 1.557008], [-1.255547, 7.968567, 1.557008], [1.29488, 8.059449, 1.557008], [-1.4658, 11.780909, 1.557008], [2.986466, 4.070566, -0.0], [-0.081876, 7.893461, -0.0], [1.287049, 1.800405, 1.557008], [1.520232, 10.016515, 1.557008], [4.311477, 0.996902, 0.0], [-1.484358, 10.798468, 0.0], [0.034155, 4.96661, 1.557008], [2.917659, 7.170362, 1.557008]]}}, {"material": "β-Al₀.₂₅In₀.₅Ga₁.₂₅O₃", "is_an_ordered_model_of_an_alloy": true, "strains_along_the_cell_vectors_in_the_plane_percent": [-1.38, -2.45], "principal_strains_in_the_plane_percent": [-3.1, -1.11], "strain_along_the_growth_percent": 1.56, "mean_bonds_A": {"In–O": 2.13, "Al–O": 1.965, "Ga–O": 2.013, "Ga–O in tetrahedra": 1.839}, "electronic_permittivity_r2scan": 3.72, "share_of_exact_exchange": 0.269, "orbitals_of_the_edges_r2scan": {"valence": {"O 2p": 0.985, "Ga 3d": 0.011}, "conduction": {"O 2s": 0.292, "O 2p": 0.061, "In 5s": 0.196, "In 5p": 0.008, "Al 3s": 0.04, "Ga 4s": 0.389, "Ga 4p": 0.012}}, "gap_eV": {"r²SCAN": 2.587, "HSE06": 3.676, "dielectric-dependent hybrid": 4.58, "that hybrid with spin–orbit coupling": 4.582}, "structure_before_relaxing_A": {"symbols": ["O", "O", "O", "O", "O", "O", "O", "O", "O", "O", "O", "O", "In", "In", "Al", "Ga", "Ga", "Ga", "Ga", "Ga"], "cell": [[5.809, 0.0, 0.0], [-2.925066, 11.899769, 0.0], [0.0, 0.0, 3.157062]], "positions": [[0.156354, 1.963462, 0.0], [2.764431, 2.05866, 0.0], [0.04208, 5.902285, 0.0], [2.841854, 5.997484, 0.0], [0.119503, 9.841109, 0.0], [2.72758, 9.936307, 0.0], [4.304387, 0.047599, 1.578531], [1.582036, 3.891225, 1.578531], [4.190113, 3.986423, 1.578531], [-1.306179, 7.913346, 1.578531], [1.301898, 8.008545, 1.578531], [-1.420453, 11.85217, 1.578531], [2.990452, 4.045922, 0.0], [-0.106518, 7.853848, 0.0], [1.356015, 1.903963, 1.578531], [1.527919, 9.995806, 1.578531], [4.354899, 1.070979, 0.0], [-1.470965, 10.82879, 0.0], [-0.008432, 4.878905, 1.578531], [2.892366, 7.020864, 1.578531]]}, "structure_after_relaxing_A": {"symbols": ["O", "O", "O", "O", "O", "O", "O", "O", "O", "O", "O", "O", "In", "In", "Al", "Ga", "Ga", "Ga", "Ga", "Ga"], "cell": [[5.809, 0.0, 0.0], [-2.925066, 11.899769, 0.0], [0.0, 0.0, 3.165765]], "positions": [[0.203464, 1.845783, -0.0], [2.67586, 1.873616, 0.0], [0.049843, 5.74516, -0.0], [2.825002, 6.118782, 0.0], [0.179458, 10.02687, -0.0], [2.751245, 10.048528, -0.0], [4.339961, 0.11527, 1.582882], [1.483257, 3.700347, 1.582882], [4.283417, 3.840409, 1.582882], [-1.41233, 8.013077, 1.582882], [1.376556, 8.134524, 1.582882], [-1.459439, 11.873457, 1.582882], [2.944301, 4.003379, 0.0], [-0.081469, 7.884607, -0.0], [1.30467, 1.785459, 1.582882], [1.595114, 10.135021, 1.582882], [4.351385, 1.062431, 0.0], [-1.442604, 10.926703, -0.0], [0.000137, 4.782432, 1.582882], [2.871512, 7.081836, 1.582882]]}}], "superlattice": {"thicknesses_A": {"β-Al₀.₂₅In₀.₅Ga₁.₂₅O₃": 11.1, "β-In₀.₂₅Ga₁.₇₅O₃": 10.9}, "atoms_held": [2, 5, 9, 12, 16, 19, 22, 25, 29, 32, 36, 39, 44, 47, 50, 53, 58, 61, 64, 67, 71, 74, 78, 81, 85, 88, 93, 96, 100, 103, 107, 110, 113, 116, 121, 124, 127, 130, 135, 138], "structure_before_relaxing_A": {"symbols": ["O", "O", "O", "O", "O", "O", "O", "O", "O", "O", "O", "O", "O", "O", "O", "O", "O", "O", "O", "O", "O", "O", "O", "O", "O", "O", "O", "O", "O", "O", "O", "O", "O", "O", "O", "O", "O", "O", "O", "O", "O", "O", "In", "In", "In", "In", "In", "In", "In", "Al", "Al", "Al", "Ga", "Ga", "Ga", "Ga", "Ga", "Ga", "Ga", "Ga", "Ga", "Ga", "Ga", "Ga", "Ga", "Ga", "Ga", "Ga", "Ga", "Ga", "O", "O", "O", "O", "O", "O", "O", "O", "O", "O", "O", "O", "O", "O", "O", "O", "O", "O", "O", "O", "O", "O", "O", "O", "O", "O", "O", "O", "O", "O", "O", "O", "O", "O", "O", "O", "O", "O", "O", "O", "O", "O", "In", "In", "In", "Ga", "Ga", "Ga", "Ga", "Ga", "Ga", "Ga", "Ga", "Ga", "Ga", "Ga", "Ga", "Ga", "Ga", "Ga", "Ga", "Ga", "Ga", "Ga", "Ga", "Ga", "Ga", "Ga", "Ga", "Ga"], "cell": [[5.809, 0.0, 0.0], [-2.925066, 11.899769, 0.0], [0.0, 0.0, 21.97923]], "positions": [[0.203464, 1.845783, 0.0], [0.203464, 1.845783, 3.165765], [0.203464, 1.845783, 6.33153], [0.203464, 1.845783, 9.497295], [2.67586, 1.873616, 3.165765], [2.67586, 1.873616, 6.33153], [2.67586, 1.873616, 9.497295], [0.049843, 5.74516, 0.0], [0.049843, 5.74516, 3.165765], [0.049843, 5.74516, 6.33153], [0.049843, 5.74516, 9.497295], [2.825002, 6.118782, 3.165765], [2.825002, 6.118782, 6.33153], [2.825002, 6.118782, 9.497295], [0.179458, 10.02687, 0.0], [0.179458, 10.02687, 3.165765], [0.179458, 10.02687, 6.33153], [0.179458, 10.02687, 9.497295], [2.751245, 10.048528, 3.165765], [2.751245, 10.048528, 6.33153], [2.751245, 10.048528, 9.497295], [4.339961, 0.11527, 1.582882], [4.339961, 0.11527, 4.748647], [4.339961, 0.11527, 7.914412], [1.483257, 3.700347, 1.582882], [1.483257, 3.700347, 4.748647], [1.483257, 3.700347, 7.914412], [1.483257, 3.700347, 11.080177], [4.283417, 3.840409, 1.582882], [4.283417, 3.840409, 4.748647], [4.283417, 3.840409, 7.914412], [-1.41233, 8.013077, 1.582882], [-1.41233, 8.013077, 4.748647], [-1.41233, 8.013077, 7.914412], [-1.41233, 8.013077, 11.080177], [1.376556, 8.134524, 1.582882], [1.376556, 8.134524, 4.748647], [1.376556, 8.134524, 7.914412], [-1.459439, 11.873457, 1.582882], [-1.459439, 11.873457, 4.748647], [-1.459439, 11.873457, 7.914412], [-1.459439, 11.873457, 11.080177], [2.944301, 4.003379, 0.0], [2.944301, 4.003379, 3.165765], [2.944301, 4.003379, 6.33153], [2.944301, 4.003379, 9.497295], [-0.081469, 7.884607, 3.165765], [-0.081469, 7.884607, 6.33153], [-0.081469, 7.884607, 9.497295], [1.30467, 1.785459, 1.582882], [1.30467, 1.785459, 4.748647], [1.30467, 1.785459, 7.914412], [1.595114, 10.135021, 1.582882], [1.595114, 10.135021, 4.748647], [1.595114, 10.135021, 7.914412], [1.595114, 10.135021, 11.080177], [4.351385, 1.062431, 0.0], [4.351385, 1.062431, 3.165765], [4.351385, 1.062431, 6.33153], [4.351385, 1.062431, 9.497295], [-1.442604, 10.926703, 3.165765], [-1.442604, 10.926703, 6.33153], [-1.442604, 10.926703, 9.497295], [0.000137, 4.782432, 1.582882], [0.000137, 4.782432, 4.748647], [0.000137, 4.782432, 7.914412], [2.871512, 7.081836, 1.582882], [2.871512, 7.081836, 4.748647], [2.871512, 7.081836, 7.914412], [2.871512, 7.081836, 11.080177], [0.124388, 1.845906, 12.637185], [0.124388, 1.845906, 15.7512], [0.124388, 1.845906, 18.865215], [2.699925, 1.914198, 12.637185], [2.699925, 1.914198, 15.7512], [2.699925, 1.914198, 18.865215], [2.699925, 1.914198, -0.0], [0.081473, 5.960516, 12.637185], [0.081473, 5.960516, 15.7512], [0.081473, 5.960516, 18.865215], [2.884806, 6.1848, 12.637185], [2.884806, 6.1848, 15.7512], [2.884806, 6.1848, 18.865215], [2.884806, 6.1848, -0.0], [0.124481, 9.860143, 12.637185], [0.124481, 9.860143, 15.7512], [0.124481, 9.860143, 18.865215], [2.716073, 9.915965, 12.637185], [2.716073, 9.915965, 15.7512], [2.716073, 9.915965, 18.865215], [2.716073, 9.915965, -0.0], [4.298058, 0.012219, 11.080178], [4.298058, 0.012219, 14.194193], [4.298058, 0.012219, 17.308208], [4.298058, 0.012219, 20.422223], [1.491757, 3.828511, 14.194193], [1.491757, 3.828511, 17.308208], [1.491757, 3.828511, 20.422223], [4.354042, 3.953221, 11.080178], [4.354042, 3.953221, 14.194193], [4.354042, 3.953221, 17.308208], [4.354042, 3.953221, 20.422223], [-1.255547, 7.968567, 14.194193], [-1.255547, 7.968567, 17.308208], [-1.255547, 7.968567, 20.422223], [1.29488, 8.059449, 11.080178], [1.29488, 8.059449, 14.194193], [1.29488, 8.059449, 17.308208], [1.29488, 8.059449, 20.422223], [-1.4658, 11.780909, 14.194193], [-1.4658, 11.780909, 17.308208], [-1.4658, 11.780909, 20.422223], [2.986466, 4.070566, 12.637185], [2.986466, 4.070566, 15.7512], [2.986466, 4.070566, 18.865215], [-0.081876, 7.893461, 12.637185], [-0.081876, 7.893461, 15.7512], [-0.081876, 7.893461, 18.865215], [-0.081876, 7.893461, -0.0], [1.287049, 1.800405, 11.080178], [1.287049, 1.800405, 14.194193], [1.287049, 1.800405, 17.308208], [1.287049, 1.800405, 20.422223], [1.520232, 10.016515, 14.194193], [1.520232, 10.016515, 17.308208], [1.520232, 10.016515, 20.422223], [4.311477, 0.996902, 12.637185], [4.311477, 0.996902, 15.7512], [4.311477, 0.996902, 18.865215], [-1.484358, 10.798468, 12.637185], [-1.484358, 10.798468, 15.7512], [-1.484358, 10.798468, 18.865215], [-1.484358, 10.798468, -0.0], [0.034155, 4.96661, 11.080178], [0.034155, 4.96661, 14.194193], [0.034155, 4.96661, 17.308208], [0.034155, 4.96661, 20.422223], [2.917659, 7.170362, 14.194193], [2.917659, 7.170362, 17.308208], [2.917659, 7.170362, 20.422223]]}, "structure_after_relaxing_A": {"symbols": ["O", "O", "O", "O", "O", "O", "O", "O", "O", "O", "O", "O", "O", "O", "O", "O", "O", "O", "O", "O", "O", "O", "O", "O", "O", "O", "O", "O", "O", "O", "O", "O", "O", "O", "O", "O", "O", "O", "O", "O", "O", "O", "In", "In", "In", "In", "In", "In", "In", "Al", "Al", "Al", "Ga", "Ga", "Ga", "Ga", "Ga", "Ga", "Ga", "Ga", "Ga", "Ga", "Ga", "Ga", "Ga", "Ga", "Ga", "Ga", "Ga", "Ga", "O", "O", "O", "O", "O", "O", "O", "O", "O", "O", "O", "O", "O", "O", "O", "O", "O", "O", "O", "O", "O", "O", "O", "O", "O", "O", "O", "O", "O", "O", "O", "O", "O", "O", "O", "O", "O", "O", "O", "O", "O", "O", "In", "In", "In", "Ga", "Ga", "Ga", "Ga", "Ga", "Ga", "Ga", "Ga", "Ga", "Ga", "Ga", "Ga", "Ga", "Ga", "Ga", "Ga", "Ga", "Ga", "Ga", "Ga", "Ga", "Ga", "Ga", "Ga", "Ga"], "cell": [[5.809, 0.0, 0.0], [-2.925066, 11.899769, 0.0], [0.0, 0.0, 21.97923]], "positions": [[0.164192, 1.843778, 0.091776], [0.20467, 1.829872, 3.173032], [0.203464, 1.845783, 6.33153], [0.165074, 1.850744, 9.422563], [2.68072, 1.889451, 3.151816], [2.67586, 1.873616, 6.33153], [2.682654, 1.896668, 9.440675], [0.073508, 5.933421, 0.046192], [0.087193, 5.767335, 3.191505], [0.049843, 5.74516, 6.33153], [0.079741, 5.771889, 9.463958], [2.872618, 6.171409, 3.131729], [2.825002, 6.118782, 6.33153], [2.875853, 6.176936, 9.525718], [0.128786, 9.888074, 0.008132], [0.170605, 10.009526, 3.167806], [0.179458, 10.02687, 6.33153], [0.170547, 10.004875, 9.495664], [2.754308, 10.006522, 3.161787], [2.751245, 10.048528, 6.33153], [2.743191, 9.989536, 9.49467], [4.317179, 0.059979, 1.603303], [4.339961, 0.11527, 4.748647], [4.330866, 0.08736, 7.900199], [1.481444, 3.738972, 1.588082], [1.483257, 3.700347, 4.748647], [1.49011, 3.71077, 7.911138], [1.49517, 3.793597, 11.072363], [4.314631, 3.912373, 1.598856], [4.283417, 3.840409, 4.748647], [4.280613, 3.858106, 7.911708], [-1.324418, 7.988388, 1.427868], [-1.41233, 8.013077, 4.748647], [-1.408134, 8.030567, 7.927457], [-1.333548, 7.998869, 11.232808], [1.334007, 8.101442, 1.495338], [1.376556, 8.134524, 4.748647], [1.363339, 8.126117, 7.925206], [-1.457654, 11.855684, 1.584211], [-1.459439, 11.873457, 4.748647], [-1.462869, 11.867356, 7.915721], [-1.459776, 11.806695, 11.071738], [2.976257, 4.033789, 0.017321], [2.947554, 4.041353, 3.160276], [2.944301, 4.003379, 6.33153], [2.953707, 4.046006, 9.496707], [-0.100027, 7.879391, 3.12695], [-0.081469, 7.884607, 6.33153], [-0.104036, 7.875739, 9.542015], [1.320654, 1.79386, 1.615205], [1.30467, 1.785459, 4.748647], [1.317182, 1.79062, 7.89404], [1.562872, 10.076861, 1.593791], [1.595114, 10.135021, 4.748647], [1.585404, 10.107606, 7.901935], [1.553951, 10.078626, 11.059737], [4.333305, 1.024377, 0.038755], [4.347656, 1.056655, 3.16216], [4.351385, 1.062431, 6.33153], [4.328235, 1.040511, 9.471698], [-1.45308, 10.916976, 3.170292], [-1.442604, 10.926703, 6.33153], [-1.462014, 10.889421, 9.475085], [0.025233, 4.871428, 1.572372], [0.000137, 4.782432, 4.748647], [0.004346, 4.784562, 7.906552], [2.897362, 7.130547, 1.53129], [2.871512, 7.081836, 4.748647], [2.873344, 7.095911, 7.915762], [2.892779, 7.133364, 11.122723], [0.128466, 1.864103, 12.622615], [0.124388, 1.845906, 15.7512], [0.126688, 1.845725, 18.876745], [2.695893, 1.901802, 12.642525], [2.699925, 1.914198, 15.7512], [2.699501, 1.915645, 18.86983], [2.692192, 1.898085, 0.07525], [0.0618, 5.941502, 12.609898], [0.081473, 5.960516, 15.7512], [0.082282, 5.955229, 18.876479], [2.851751, 6.137052, 12.663827], [2.884806, 6.1848, 15.7512], [2.878649, 6.176651, 18.861155], [2.852898, 6.137032, -0.014483], [0.131721, 9.886762, 12.64439], [0.124481, 9.860143, 15.7512], [0.122312, 9.865036, 18.876248], [2.711848, 9.975953, 12.63492], [2.716073, 9.915965, 15.7512], [2.710534, 9.933693, 18.878627], [2.721617, 9.988694, 0.019423], [4.323017, 0.073204, 11.049814], [4.301101, 0.027318, 14.190612], [4.298058, 0.012219, 17.308208], [4.306214, 0.047484, 20.44728], [1.489477, 3.826653, 14.197535], [1.491757, 3.828511, 17.308208], [1.485641, 3.815949, 20.436409], [4.32278, 3.895524, 11.058247], [4.35797, 3.949817, 14.195867], [4.354042, 3.953221, 17.308208], [4.352986, 3.941501, 20.439407], [-1.260318, 7.961829, 14.213501], [-1.255547, 7.968567, 17.308208], [-1.255288, 7.94545, 20.408608], [1.327965, 8.09801, 11.164971], [1.298414, 8.062939, 14.193721], [1.29488, 8.059449, 17.308208], [1.303221, 8.06851, 20.434321], [-1.466249, 11.786039, 14.198322], [-1.4658, 11.780909, 17.308208], [-1.457726, 11.798168, 20.434882], [2.985285, 4.034012, 12.641858], [2.986466, 4.070566, 15.7512], [2.986936, 4.060614, 18.872041], [-0.073529, 7.907757, 12.684333], [-0.081876, 7.893461, 15.7512], [-0.080866, 7.896988, 18.861111], [-0.073001, 7.906609, -0.034329], [1.270548, 1.798018, 11.037694], [1.285699, 1.799074, 14.189766], [1.287049, 1.800405, 17.308208], [1.268497, 1.802473, 20.458118], [1.523568, 10.035828, 14.187839], [1.520232, 10.016515, 17.308208], [1.524416, 10.046666, 20.447091], [4.318169, 1.010768, 12.630103], [4.311477, 0.996902, 15.7512], [4.310514, 0.999902, 18.870635], [-1.472741, 10.820516, 12.628734], [-1.484358, 10.798468, 15.7512], [-1.4851, 10.812452, 18.877792], [-1.466041, 10.846348, 0.037842], [0.013562, 4.887289, 11.083495], [0.035496, 4.966843, 14.188533], [0.034155, 4.96661, 17.308208], [0.030147, 4.965475, 20.441636], [2.915959, 7.159352, 14.196918], [2.917659, 7.170362, 17.308208], [2.914843, 7.152815, 20.42229]]}}, "run_times": ["r²SCAN relaxation of a strained layer in the DFT code, 2 runs (20 atoms): 35 to 55 s each on 16 vCPUs (AMD EPYC).", "r²SCAN bands and permittivity of a strained layer in the DFT code, 2 runs (20 atoms): 321 to 620 s each on 16 vCPUs (AMD EPYC, Intel Xeon).", "r²SCAN, HSE06, dielectric-dependent hybrid and spin–orbit levels of a strained layer in the DFT code, 2 runs (20 atoms): 89 to 257 s each on 16 vCPUs (AMD EPYC, Intel Xeon).", "r²SCAN relaxation of the superlattice (140 atoms): 131 s on 16 vCPUs (AMD EPYC)."]}